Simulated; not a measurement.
{"formula": "Ir2NiGe", "space_group": "Fmmm", "property": "electric field gradients and quadrupole couplings", "method": {"name": "r²SCAN", "program": "our DFT code", "known_error": "These runs use's own PAW data, which differ from the ground state's."}, "notes": ["The gradients are for atoms at rest. Vzz is the tensor's principal value of largest size. A coupling is the size of eQVzz/h, for the isotope's tabulated quadrupole moment Q (Stone, IAEA, INDC(NDS)-0833, 2021). A site's number counts its element's sites in the structure's order.", "Spin–orbit coupling is left out, which can move the gradients at and beside Ir. In our tests it moved some heavy elements' by next to nothing, and Bi's in Bi₂Se₃ by over half."], "caution": "Some of these results are doubtful; see the notes after them.", "structure": {"cell": {"a": 6.98, "b": 7.715, "c": 7.851}, "sites": [["Ir", "8f", 0.25, 0.25, 0.25], ["Ir", "8g", 0.1965, 0, 0], ["Ni", "8h", 0, 0.2919, 0], ["Ge", "8i", 0, 0, 0.269]], "relaxed_in": "r²SCAN", "starting_structure": "a calculated one from the Alexandria database"}, "values": {"sites": {"Ir1": {"Vzz_1e21_V_per_m2": -17.8, "asymmetry": 0.77, "Vzz_axis": "along c", "isotope": "191Ir", "quadrupole_coupling_size_MHz": 351, "highest_NQR_line_MHz": 192}, "Ir2": {"Vzz_1e21_V_per_m2": 11.0, "asymmetry": 0.18, "Vzz_axis": "along a (towards a neighbouring Ir)", "isotope": "191Ir", "quadrupole_coupling_size_MHz": 216, "highest_NQR_line_MHz": 109}, "Ni": {"Vzz_1e21_V_per_m2": -1.64, "asymmetry": 0.94, "isotope": "61Ni", "quadrupole_coupling_size_MHz": 6.42, "highest_NQR_line_MHz": 3.65}, "Ge": {"Vzz_1e21_V_per_m2": 1.55, "asymmetry": 0.69, "isotope": "73Ge", "quadrupole_coupling_size_MHz": 7.37, "highest_NQR_line_MHz": 1.18}}}, "ground_state": {"method": "r²SCAN", "program": "our DFT code", "energy_above_hull_meV_per_atom": 87, "magnetic_order": "none"}, "notes_on_the_results": {"notes": ["By Löwdin's projections in our DFT code, Ir1's d orbitals hold 8.06 electrons, and dxy + dx²−y² − (dxz + dyz)/2 − dz² is 0.00, with z along the axis of Vzz; Ir2's d orbitals hold 8.02 electrons, and dxy + dx²−y² − (dxz + dyz)/2 − dz² is +0.05, with z along the axis of Vzz. These counts move charge from anions to cations, so they compare only between sites with like neighbours, and to about 0.03 electron. A positive imbalance makes Vzz more positive, but uneven p orbitals, which aren't counted, often outweigh it.", "The gradient at Ir1 and Ir2 is less sure than the known error says.", "The gradient at Ni is less sure than the known error says. In our repeats of gradients over 0.3 × 10²¹ V/m² that passed our other checks, our DFT code's and VASP's sizes differed by over a quarter at 17 of 48 sites of Ni, against 4% of the sites of most other elements.", "At Ni and Ge, a coarser mesh of k-points may change the gradient by up to a quarter, or by 0.04 × 10²¹ V/m² where it is small.", "Where the asymmetry is near 1, Vzz's sign and axis say little.", "The remaining notes are on the crystal's structure and ground state.", "Spin–orbit coupling takes the ground state's density of states at the Fermi level from 0.66 to 0.51 per eV per atom."]}, "run_times": {"this_property": ["Our DFT code, r²SCAN single point with electric field gradients (8 atoms, 16×16×16 k-mesh): 84 s on 4 vCPUs (Intel Xeon).", "Our DFT code, r²SCAN single point with electric field gradients on a coarser k-mesh as a check (8 atoms, 12×12×12 k-mesh): 51 s on 4 vCPUs (Intel Xeon).", "Our DFT code, r²SCAN single point (8 atoms, 784 k-points): 43 s on 4 vCPUs (Intel Xeon).", "Together these used 12 vCPU-minutes."]}}